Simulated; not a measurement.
{"formula": "ZnSnAsP", "space_group": "Cc", "property": "Seebeck coefficient against doping and temperature", "of": {"carriers": "holes"}, "method": {"name": "Boltzmann equation at a constant relaxation time, on HSE06's bands with spin–orbit coupling, as our own script fitted them to its levels and r²SCAN's", "program": "The DFT code and BoltzTraP2 26.3.1", "known_error": "In our tests on 16 doped crystals with gaps under 1 eV in r²SCAN, it missed 66 measured coefficients by 20 μV/K in the median, and nine in ten by under 70."}, "notes": ["BoltzTraP2 interpolated the bands from 580 k-points that symmetry leaves distinct, and misses further points near the edges by about 1 meV.", "Each mass is that of one parabolic band with as many holes and the same conductivity or Seebeck coefficient.", "The values without an axis are for grains of all orientations side by side. In so low a symmetry the axes are the conductivity's principal ones, which are found anew at each doping and temperature.", "While one sign of carrier conducts, the coefficient depends on how the relaxation time changes with energy, and not on its length. The second set of values has scattering in proportion to the density of states, which in doped crystals missed measurements by more, nearly always falling short, and sometimes had the wrong sign.", "Doping only moves the Fermi level in the static crystal's bands, which is crude at 10²¹ per cm³. Phonon drag and polarons are left out, and whether the crystal can be so doped or so heated isn't calculated."], "caution": "Some of these results are doubtful; see the notes after them.", "values": {"net_doping_per_cm3": [1e+18, 1e+19, 1e+20, 1e+21], "seebeck_coefficient_microvolt_per_K": {"300 K": [404, 227, 108, 40], "600 K": [552, 358, 191, 77], "900 K": [632, 436, 252, 108]}, "seebeck_coefficient_with_scattering_by_density_of_states_microvolt_per_K": {"300 K": [297, 126, 48, 21], "600 K": [433, 243, 102, 40], "900 K": [500, 323, 155, 58]}, "seebeck_coefficient_by_axis_microvolt_per_K": {"best conducting": {"300 K": [385, 208, 96, 36], "600 K": [528, 336, 173, 70], "900 K": [610, 414, 233, 100]}, "second": {"300 K": [430, 252, 117, 41], "600 K": [571, 376, 200, 78], "900 K": [644, 448, 260, 110]}, "third": {"300 K": [448, 265, 123, 45], "600 K": [588, 392, 214, 84], "900 K": [661, 465, 275, 117]}}, "conductivity_over_relaxation_time_1e18_per_ohm_m_s": {"300 K": [0.079, 0.74, 6.3, 56], "600 K": [0.066, 0.65, 6.1, 56], "900 K": [0.061, 0.61, 5.9, 55]}, "conductivity_over_relaxation_time_by_axis_1e18_per_ohm_m_s": {"best conducting": {"300 K": [0.15, 1.3, 9.4, 66], "600 K": [0.1, 1.0, 8.7, 66], "900 K": [0.087, 0.86, 8.0, 65]}, "second": {"300 K": [0.056, 0.55, 5.6, 56], "600 K": [0.056, 0.56, 5.6, 56], "900 K": [0.056, 0.56, 5.6, 55]}, "third": {"300 K": [0.032, 0.33, 3.7, 46], "600 K": [0.037, 0.37, 3.9, 46], "900 K": [0.04, 0.4, 4.2, 46]}}, "undoped_seebeck_coefficient_microvolt_per_K": {"600 K": -614, "900 K": -383}, "undoped_seebeck_coefficient_with_scattering_by_density_of_states_microvolt_per_K": {"600 K": -953, "900 K": -632}, "undoped_seebeck_coefficient_by_axis_microvolt_per_K": {"best conducting": {"600 K": -463, "900 K": -298}, "second": {"600 K": -672, "900 K": -411}, "third": {"600 K": -760, "900 K": -465}}, "undoped_conductivity_over_relaxation_time_1e18_per_ohm_m_s": {"600 K": 4.1e-05, "900 K": 0.0034}, "undoped_conductivity_over_relaxation_time_by_axis_1e18_per_ohm_m_s": {"best conducting": {"600 K": 4.9e-05, "900 K": 0.0039}, "second": {"600 K": 4e-05, "900 K": 0.0033}, "third": {"600 K": 3.5e-05, "900 K": 0.0029}}, "undoped_carriers_of_each_sign_per_cm3": {"600 K": 120000000000000.0, "900 K": 1.2e+16}, "fermi_level_below_the_valence_band_top_eV": {"300 K": [-0.05, 0.02, 0.12, 0.37], "600 K": [-0.18, -0.05, 0.09, 0.36], "900 K": [-0.33, -0.15, 0.04, 0.35]}, "conductivity_mass_in_electron_masses": {"300 K": [0.36, 0.38, 0.45, 0.5], "600 K": [0.43, 0.44, 0.46, 0.51], "900 K": [0.46, 0.46, 0.48, 0.51]}, "seebeck_mass_in_electron_masses": {"300 K": [0.5, 0.56, 0.85, 1.3], "600 K": [0.78, 0.81, 0.95, 1.3], "900 K": [0.98, 0.99, 1.1, 1.3]}, "highest_power_factor_over_relaxation_time_1e10_W_per_m_K2_s": {"300 K": 9.2, "600 K": 33, "900 K": 64}, "doping_at_that_power_factor_per_cm3": {"300 K": 9e+20, "600 K": 9e+20, "900 K": 1e+21}, "seebeck_coefficient_at_that_power_factor_microvolt_per_K": {"300 K": 44, "600 K": 81, "900 K": 108}, "with_a_coefficient_of_at_least_100_microvolt_per_K": {"highest_power_factor_over_relaxation_time_1e10_W_per_m_K2_s": {"300 K": 7.5, "600 K": 32}, "doping_at_that_power_factor_per_cm3": {"300 K": 1e+20, "600 K": 5e+20}, "seebeck_coefficient_at_that_power_factor_microvolt_per_K": {"300 K": 100, "600 K": 101}}, "gap_of_these_bands_eV": 1.14}, "structure": {"cell": {"a": 8.142, "b": 8.142, "c": 7.057, "beta": 125.21}, "sites": [["Zn", "4a", 0, 0.1351, 0], ["Sn", "4a", 0.0123, 0.3784, 0.5003], ["As", "4a", 0.1202, 0.1117, 0.7502], ["P", "4a", 0.1429, 0.3656, 0.2503]], "relaxed_in": "r²SCAN", "starting_structure": "a calculated one from the Open Quantum Materials Database"}, "ground_state": {"method": "r²SCAN", "program": "dft", "energy_above_hull_meV_per_atom": 2, "magnetic_order": "none"}, "notes_on_the_results": {"notes": ["The bands are r²SCAN's, corrected by a fit to HSE06's own levels at 56 k-points. Near the edges the fit misses a point that is left out of it by about 2 meV, on average.", "The bands have a gap of 1.14 eV, against a gap of 0.71 eV in r²SCAN with spin–orbit coupling.", "Within 0.3 eV of their top, the valence bands have maxima at Γ (one valley), at Γ (one valley, 0.07 eV lower) and at Γ (one valley, 0.27 eV lower).", "The undoped values hang on the gap, and the coefficient above all on the assumption that electrons and holes have the same relaxation time. At 600 and 900 K they hold only for a perfect crystal, since a real one's defects can outnumber so few carriers. At 600 K the coefficient can be tens of μV/K off, since the sums count no state over 18 kT from the Fermi level. At 300 K the gap is too wide for the sums to give them.", "The highest power factor is sought among the dopings of 10¹⁷ to 10²¹ per cm³ that give the coefficient the carriers' own sign, and leave the Fermi level within 0.5 eV of the gap. At 900 K it is still rising at one of those limits. At 300 and 600 K its coefficient is under 100 μV/K in size, so the carriers' own conduction of heat would leave a poor thermoelectric.", "The remaining notes are on the crystal's structure and ground state.", "At its size, the gap in r²SCAN is typically 20 to 40% too narrow, by our tests, and can be under half the real one."]}, "run_times": {"this_property": ["r²SCAN+SOC single point with band energies, 8 runs (8 atoms, 100 k-points): from 13 s (bands at 14 k-points) to 83 s (bands at 63 k-points) on 16 vCPUs (Intel Xeon), summing to 5.8 min.", "Gaussian-process model of a hybrid's correction to the bands, 3 runs: 2 s each on 4 vCPUs (AMD EPYC), summing to 6 s.", "HSE06+SOC single point with band energies, 2 runs (8 atoms, 16 k-points, light settings): 3.7 min (bands at 28 k-points) and 3.9 min (bands at 20 k-points) on 16 vCPUs (Intel Xeon).", "BoltzTraP2, band interpolation and Boltzmann transport (8 atoms, 14 bands, 580 irreducible k-points): 26 s on 4 vCPUs (AMD EPYC).", "BoltzTraP2, band interpolation and search for valleys (8 atoms, 14 bands, 580 irreducible k-points): 25 s on 4 vCPUs (AMD EPYC).", "Together these used 3.6 vCPU-hours."]}}